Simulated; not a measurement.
{"formula": "Mn5VO8", "space_group": "C2/m", "property": "electronic permittivity and Born charges", "method": {"name": "HSE06 perturbation theory, with the ions held, on the structure from r²SCAN+U (U = 1.7 eV on Mn and 1 eV on V), in its magnetic order", "program": "dft", "known_error": "In our tests of HSE06 on 15 magnetic insulators, beside four in which it gave no value or didn't finish, the electronic permittivity was typically 6% from the measured one, and no crystal's mean error was much over 10%, except in two compounds of Eu, whose values were 20 and 51% too high."}, "notes": ["The indices and the reflectance, at normal incidence, hold well below the gap and above the vibrations, and the polarisability is by Clausius and Mossotti's relation. A single permittivity is a mean over directions, and the single index and the reflectance follow from the mean electronic permittivity. The principal indices are listed lowest first, and the birefringence is their spread.", "Tensors have x along a and y in the plane of a and b, and a Born tensor is that of the atom at its site's listed position, with a row for each direction of the field. An element's sites are numbered in the structure's order.", "The remaining notes are on the crystal's structure and ground state.", "In our tests on oxides of divalent Mn or Ni, the gap in r²SCAN with a U was mostly too narrow, by up to 1.8 eV.", "r²SCAN+U can choose the wrong magnetic order, or give one to a crystal that really has none."], "caution": "Some of these results are doubtful; see the notes after them.", "structure": {"cell": {"a": 19.6, "b": 6.223, "c": 5.392, "beta": 99.6}, "sites": [["Mn", "2a", 0, 0, 0], ["Mn", "2b", 0, 0.5, 0], ["Mn", "4h", 0, 0.2482, 0.5], ["Mn", "4i", 0.367, 0, 0.2396], ["Mn", "8j", 0.1322, 0.2453, 0.2567], ["V", "4i", 0.2137, 0, 0.8043], ["O", "4i", 0.0551, 0, 0.3227], ["O", "4i", 0.1843, 0, 0.086], ["O", "4i", 0.3055, 0, 0.865], ["O", "4i", 0.4294, 0, 0.6044], ["O", "8j", 0.0571, 0.2761, 0.8953], ["O", "8j", 0.1843, 0.2239, 0.6369]], "relaxed_in": "r²SCAN+U (U = 1.7 eV on Mn and 1 eV on V)", "starting_structure": "a calculated one from the Materials Project"}, "values": {"electronic_permittivity": 4.65, "refractive_index": 2.16, "principal_refractive_indices": [2.136, 2.161, 2.17], "birefringence": 0.033, "reflectance_below_the_gap": 0.134, "electronic_polarisability_Å3_per_formula_unit": 21.2, "electronic_permittivity_tensor": [[4.61, 0, 0.05], [0, 4.71, 0], [0.05, 0, 4.63]], "born_charges_e": [{"site": "Mn1", "mean": 3.21, "tensor": [[2.36, 0, 0.68], [0, 3.91, 0], [0.52, 0, 3.38]]}, {"site": "Mn2", "mean": 2.97, "tensor": [[2.89, 0, -0.15], [0, 3.44, 0], [-0.07, 0, 2.57]]}, {"site": "Mn3", "mean": 2.42, "tensor": [[2.06, 0, -0.27], [0, 2.41, 0], [-0.3, 0, 2.8]]}, {"site": "Mn4", "mean": 2.59, "tensor": [[2.73, 0, 0.22], [0, 2.67, 0], [0.26, 0, 2.38]]}, {"site": "Mn5", "mean": 2.56, "tensor": [[2.77, 0.14, 0.06], [-0.14, 2.41, -0.24], [0.05, 0.42, 2.49]]}, {"site": "V", "mean": 3.91, "tensor": [[4.08, 0, 0.15], [0, 3.89, 0], [0.17, 0, 3.76]]}, {"site": "O1", "mean": -2.28, "tensor": [[-2.14, 0, -0.23], [0, -2.16, 0], [-0.1, 0, -2.54]]}, {"site": "O2", "mean": -1.82, "tensor": [[-1.66, 0, 1.18], [0, -1.12, 0], [1.31, 0, -2.69]]}, {"site": "O3", "mean": -2.19, "tensor": [[-4.0, 0, -0.57], [0, -1.37, 0], [-0.52, 0, -1.21]]}, {"site": "O4", "mean": -2.51, "tensor": [[-2.47, 0, -0.02], [0, -2.47, 0], [-0.16, 0, -2.57]]}, {"site": "O5", "mean": -2.25, "tensor": [[-2.3, -0.05, -0.03], [0.1, -2.47, 0.04], [0.02, -0.06, -1.99]]}, {"site": "O6", "mean": -1.91, "tensor": [[-1.09, 0.65, -0.39], [0.8, -2.7, 1.06], [-0.51, 0.98, -1.95]]}]}, "ground_state": {"method": "r²SCAN+U", "program": "dft", "energy_above_hull_meV_per_atom": 0, "magnetic_order": "ferrimagnetic"}, "notes_on_the_results": {"notes": ["Where the gap without exact exchange is narrow or closed, as it is here, HSE06's electronic permittivity can be far off.", "The structure's stability wasn't tested in HSE06. In r²SCAN+U a vibration at Γ is imaginary, at 149i cm⁻¹.", "The remaining notes are on the crystal's structure and ground state.", "In rougher runs, whose k-points may differ, another magnetic order has nearly the lowest one's energy, and a gap in r²SCAN+U that is about 0.6 eV narrower."]}, "run_times": {"this_property": ["HSE06 single point (28 atoms, 32 k-points, spin-polarised): 12 min on 16 vCPUs (AMD EPYC).", "HSE06 DFPT permittivity and Born charges with their ground state (28 atoms, 32 k-points, spin-polarised): 78 min on 32 vCPUs (AMD EPYC).", "Together these used 45 vCPU-hours."]}}